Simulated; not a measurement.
{"formula": "PdPt4", "space_group": "Immm", "property": "electric field gradients and quadrupole couplings", "method": {"name": "r²SCAN", "program": "our DFT code", "known_error": "These runs use our DFT code's usual PAW data, as the ground state did."}, "notes": ["The gradients are for atoms at rest. Vzz is the tensor's principal value of largest size. A coupling is the size of eQVzz/h, for the isotope's tabulated quadrupole moment Q (Stone, IAEA, INDC(NDS)-0833, 2021). A site's number counts its element's sites in the structure's order.", "Spin–orbit coupling is left out, which can move the gradients at and beside Pt. In our tests it moved some heavy elements' by next to nothing, and Bi's in Bi₂Se₃ by over half.", "The gradients are those of the magnetic state, whose order, uneven filling of the orbitals or slight distortion can give a site a gradient or an asymmetry that the structure's symmetry forbids. Where it makes a site's atoms differ, the largest is given. An NQR line leaves out the hyperfine field of that order, which would split it."], "caution": "Some of these results are doubtful; see the notes after them.", "values": {"sites": {"Pd": {"Vzz_1e21_V_per_m2": -1.15, "asymmetry": 0.13, "isotope": "105Pd", "quadrupole_coupling_size_MHz": 18.4, "highest_NQR_line_MHz": 5.49}, "Pt1": {"Vzz_1e21_V_per_m2": 1.1, "asymmetry": 0.25, "Vzz_axis": "along b"}, "Pt2": {"Vzz_1e21_V_per_m2": 1.21, "asymmetry": 0.7, "Vzz_axis": "along a (towards a neighbouring Pt)"}}}, "structure": {"cell": {"a": 2.776, "b": 3.945, "c": 13.893}, "sites": [["Pd", "2a", 0, 0, 0], ["Pt", "4i", 0, 0, 0.2002], ["Pt", "4i", 0, 0, 0.4007]], "relaxed_in": "r²SCAN", "starting_structure": "a calculated one from the Alexandria database"}, "ground_state": {"method": "r²SCAN", "program": "our DFT code", "energy_above_hull_meV_per_atom": 6, "magnetic_order": "ferromagnetic", "kind_of_order_is_decided_in_this_method": false}, "notes_on_the_results": {"notes": ["At Pt1, a coarser mesh of k-points changes the gradient by 6%.", "At Pt2, a coarser mesh of k-points changes the gradient by 8%.", "By Löwdin's projections in our DFT code, Pt1's d orbitals hold 8.93 electrons, and dxy + dx²−y² − (dxz + dyz)/2 − dz² is +0.02, with z along the axis of Vzz; Pt2's d orbitals hold 8.95 electrons, and dxy + dx²−y² − (dxz + dyz)/2 − dz² is +0.03, with z along the axis of Vzz. These counts move charge from anions to cations, so they compare only between sites with like neighbours, and to about 0.03 electron. A positive imbalance makes Vzz more positive, but uneven p orbitals, which aren't counted, often outweigh it.", "The gradient at Pd, Pt1 and Pt2 is what is left of large parts that cancel. In our repeats of gradients over 0.3 × 10²¹ V/m² that passed our other checks, our DFT code's and VASP's sizes differed by over a quarter at 3 of 36 sites of Pd.", "At Pd, a coarser mesh of k-points may change the gradient by up to a quarter, or by 0.04 × 10²¹ V/m² where it is small.", "We haven't compared a gradient at Pt1 and Pt2 with measurement, so the known error doesn't cover it.", "The remaining notes are on the crystal's structure and ground state.", "The magnetic order is undecided, since the lowest states are too close to rank with confidence. DFT often gives a metal weak moments that the real one lacks, so this one's may not be real.", "The ground state leaves out spin–orbit coupling, which is strong on Pt, and can change or remove the moments, and with them the order and any gap."]}, "run_times": {"this_property": ["Our DFT code, r²SCAN single point with electric field gradients (5 atoms, 5,145 k-points, spin-polarised): 1.8 min on 16 vCPUs (Intel Xeon).", "Our DFT code, r²SCAN single point with electric field gradients on a coarser k-mesh as a check (5 atoms, 2,688 k-points, spin-polarised): 3.1 min on 4 vCPUs (Intel Xeon).", "Our DFT code, r²SCAN single point (5 atoms, 1,200 k-points, spin-polarised): 72 s on 4 vCPUs (AMD EPYC).", "Together these used 47 vCPU-minutes."]}}